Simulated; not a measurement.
{"formula": "MnFe3Ga", "space_group": "P2_1/m", "property": "electric field gradients and quadrupole couplings", "method": {"name": "r²SCAN", "program": "dft", "known_error": "In our tests on 74 crystals, none a known magnet or with a U, 83 quadrupole couplings lay typically 10% from the measured ones, but small ones can be far off, and in four salts with nearly degenerate d orbitals Fe's Mössbauer splittings were mostly 1.6 to 3 times too large."}, "notes": ["The gradients are for atoms at rest. Vzz is the tensor's principal value of largest size. A coupling is the size of eQVzz/h, for the isotope's tabulated quadrupole moment Q (Stone, IAEA, INDC(NDS)-0833, 2021). A site's number counts its element's sites in the structure's order.", "At Mn, Fe1, Fe2 and Fe3, a coarser mesh of k-points may change the gradient by up to a quarter, or by 0.04 × 10²¹ V/m² where it is small.", "The gradients are those of the magnetic state, whose order, uneven filling of the orbitals or slight distortion can give a site a gradient or an asymmetry that the structure's symmetry forbids. Where it makes a site's atoms differ, the largest is given. An NQR line leaves out the hyperfine field of that order, which would split it.", "The remaining notes are on the crystal's structure and ground state.", "r²SCAN puts the magnetic metals Cr, Fe and Co too low in energy beside many of their compounds, so one that has been made can seem unstable, most of all where that element is among its competing phases.", "r²SCAN can give a metal moments that are too large, or that the real one lacks, and can choose the wrong order."], "caution": "Some of these results are doubtful; see the notes after them.", "structure": {"cell": {"a": 4.782, "b": 4.182, "c": 6.459, "beta": 102.34}, "sites": [["Mn", "2e", 0.0382, 0.25, 0.3657], ["Fe", "2e", 0.2468, 0.25, 0.7701], ["Fe", "2e", 0.6342, 0.25, 0.5685], ["Fe", "2e", 0.8544, 0.25, 0.9529], ["Ga", "2e", 0.4509, 0.25, 0.1746]], "relaxed_in": "r²SCAN", "starting_structure": "a calculated one from the Alexandria database"}, "values": {"sites": {"Mn": {"Vzz_1e21_V_per_m2": 2.14, "asymmetry": 0.4, "isotope": "55Mn", "quadrupole_coupling_size_MHz": 17.1, "highest_NQR_line_MHz": 4.96}, "Fe1": {"Vzz_1e21_V_per_m2": -4.3, "asymmetry": 0.45}, "Fe2": {"Vzz_1e21_V_per_m2": -2.66, "asymmetry": 0.52}, "Fe3": {"Vzz_1e21_V_per_m2": 2.56, "asymmetry": 0.83}, "Ga": {"Vzz_1e21_V_per_m2": 0.7, "asymmetry": 0.19, "Vzz_axis": "at 15° to its shortest bond (to Fe)", "isotope": "69Ga", "quadrupole_coupling_size_MHz": 2.89, "highest_NQR_line_MHz": 1.45}}}, "ground_state": {"method": "r²SCAN", "program": "dft", "energy_above_hull_meV_per_atom": 82, "magnetic_order": "ferromagnetic"}, "notes_on_the_results": {"notes": ["By Löwdin's projections, Ga's p orbital along the axis of Vzz holds 0.95 electrons, and the two across it 1.00 each on average. These counts move charge from anions to cations, so they compare only between sites with like neighbours, and to about 0.03 electron. In our tests an imbalance of under 0.2 electron followed the gradient poorly.", "Where the asymmetry is near 1, Vzz's sign and axis say little."]}, "run_times": {"this_property": ["r²SCAN single point with electric field gradients, 2 runs (10 atoms, spin-polarised): 2.0 min (1,430 k-points) and 4.0 min (3,240 k-points) on 16 vCPUs (AMD EPYC).", "r²SCAN single point (10 atoms, 672 k-points, spin-polarised): 61 s on 16 vCPUs (AMD EPYC).", "Together these used 1.9 vCPU-hours."]}}